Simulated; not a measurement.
{"formula": "K3V5S10", "space_group": "P1", "property": "relaxed structure and formation energy", "method": {"name": "r²SCAN", "program": "dft", "known_error": "On compounds other than oxides and halides in our tests, it missed measured formation enthalpies by 0.06 eV per atom and volumes by 1.6% on average. Its competing phases and elements may have used any of our builds. Put on one zero, their energies agreed within 0.13 meV per atom in nine of ten, but about one magnetic run in fifty ended in another state."}, "notes": ["A learned potential took the relaxation's first steps, and DFT finished it. No distortion of lower symmetry was looked for, except any that an order of spins or orbitals brings, so the crystal may be unstable against one.", "The hull is built from a list of measured and predicted phases of these elements, in the same method. Most of those were relaxed by a learned potential and then loosely by DFT, which in a few left the potential's cell as it was.", "In our tests the cohesive energies of 22 transition metals missed by 0.4 eV per atom on average, and a compound carries its elements' errors in proportion.", "A label such as K1 counts that element's sites, in the structure's order.", "The formation energy is relative to bcc K, bcc V and orthorhombic S₈.", "r²SCAN can choose the wrong magnetic order, or give one to a crystal that really has none."], "caution": "Some of these results are doubtful; see the notes after them.", "values": {"formation_energy_eV_per_atom": -1.291, "energy_above_hull_meV_per_atom": 19, "cohesive_energy_eV_per_atom": 4.37, "band_gap_eV": 0.14, "gap_is_direct": false, "least_direct_gap_eV": 0.18, "density_g_per_cm3": 2.94, "volume_Å3_per_atom": 21.71, "magnetic_order": "ferromagnetic", "kind_of_order_is_decided_in_this_method": false, "net_moment_μB_per_formula_unit": 8.0, "dimensions_of_bonding": 3, "is_polar": true, "nearest_neighbours_Å": {"V–S": 2.31, "K–S": 3.04}, "neighbours": {"K1 and K3": "6 S at 3.05 to 3.43 Å", "K2": "6 S at 3.04 to 3.25 Å", "V1": "6 S at 2.31 to 2.52 Å and 3 V (1 at 3.20, 1 at 3.24 and 1 at 3.27 Å) [VS₆ octahedron, angles 81 to 96°]", "V2 and V4": "6 S at 2.33 to 2.52 Å and 2 V at 3.20 to 3.27 Å [VS₆ octahedron, angles 81 to 97°]", "V3": "6 S (3 at 2.42, 1 at 2.43 and 2 at 2.44 Å) and 4 V (1 at 3.23, 1 at 3.25 and 2 at 3.27 Å) [VS₆ octahedron, angles 87 to 94°]", "V5": "6 S at 2.31 to 2.48 Å [VS₆ octahedron, angles 82 to 96°]", "S1, S4, S7, S8 and S10": "3 V at 2.36 to 2.52 Å and 2 K at 3.05 to 3.43 Å", "S2 and S9": "3 V at 2.31 to 2.44 Å and 2 K at 3.08 to 3.11 Å", "S3": "3 V (1 at 2.37, 1 at 2.43 and 1 at 2.48 Å) and 2 K at 3.17 and 3.22 Å", "S5 and S6": "3 V at 2.33 to 2.42 Å and 1 K at 3.04 to 3.10 Å"}, "shortest_distances_of_other_pairs_Å": {"K–K": 3.7, "K–V": 3.79}, "lowest_mixture_of_other_formulas": [{"formula": "KV5S8", "space_group": "Cm", "share_of_atoms": 0.518, "formation_energy_eV_per_atom": -1.296, "structure_is_from": "our own calculations"}, {"formula": "K3VS4", "space_group": "Pnma", "share_of_atoms": 0.296, "formation_energy_eV_per_atom": -1.391, "structure_is_from": "the Materials Project"}, {"formula": "KV3S6", "space_group": "P-62m", "share_of_atoms": 0.185, "formation_energy_eV_per_atom": -1.219, "structure_is_from": "our own calculations"}], "energy_above_that_mixture_meV_per_atom": 19}, "structure": {"cell": {"a": 6.03, "b": 8.589, "c": 9.075, "alpha": 62.66, "beta": 70.16, "gamma": 76.33}, "sites": [["K", "1a", 0, 0, 0], ["K", "1a", 0.18, 0.9838, 0.3769], ["K", "1a", 0.6286, 0.9841, 0.7542], ["V", "1a", 0.132, 0.4894, 0.182], ["V", "1a", 0.3185, 0.4872, 0.7523], ["V", "1a", 0.5048, 0.4868, 0.3736], ["V", "1a", 0.6863, 0.4869, -0.009], ["V", "1a", 0.8801, 0.4815, 0.5626], ["S", "1a", 0.0677, 0.3253, 0.0418], ["S", "1a", 0.1486, 0.6713, 0.3022], ["S", "1a", 0.2453, 0.3066, 0.6428], ["S", "1a", 0.3469, 0.6668, 0.8967], ["S", "1a", 0.4699, 0.295, 0.2549], ["S", "1a", 0.5493, 0.6775, 0.4901], ["S", "1a", 0.6492, 0.3062, 0.8484], ["S", "1a", 0.7592, 0.6654, 0.1013], ["S", "1a", 0.863, 0.3012, 0.4418], ["S", "1a", 0.94, 0.6479, 0.7031]], "relaxed_in": "r²SCAN", "before_relaxation": {"source": "a calculated one from the Alexandria database", "space_group": "P1", "cell": {"a": 5.794, "b": 8.733, "c": 8.874, "alpha": 63.54, "beta": 71.08, "gamma": 77.28}, "sites": [["K", "1a", 0, 0, 0], ["K", "1a", 0.1932, 0.9819, 0.3715], ["K", "1a", 0.637, 0.9752, 0.7384], ["V", "1a", 0.1207, 0.4855, 0.1794], ["V", "1a", 0.3342, 0.4821, 0.73], ["V", "1a", 0.5155, 0.4843, 0.3691], ["V", "1a", 0.6904, 0.4881, 0.0052], ["V", "1a", 0.9069, 0.4831, 0.5578], ["S", "1a", 0.0741, 0.3212, 0.0324], ["S", "1a", 0.1584, 0.6713, 0.2944], ["S", "1a", 0.2674, 0.2933, 0.6383], ["S", "1a", 0.3543, 0.6552, 0.8943], ["S", "1a", 0.473, 0.2928, 0.255], ["S", "1a", 0.5654, 0.6764, 0.4828], ["S", "1a", 0.6617, 0.3141, 0.8429], ["S", "1a", 0.753, 0.6763, 0.0985], ["S", "1a", 0.8732, 0.2968, 0.4424], ["S", "1a", 0.9549, 0.6487, 0.7049]]}}, "notes_on_the_results": {"notes": ["Through its 6 S, each V shares edges with 6 V. That count leaves out K.", "The magnetic order is undecided, since the lowest states are too close to rank with confidence.", "The band gap is indirect, from a point near k = (0.1, −0.32, 0.3) to the zone-boundary point k = (0, 0.5, 0.5). At their nearest, the two edges' k-points lie 0.30 Å⁻¹ apart. Both edges of the gap belong to the majority spin. The least direct gap within one spin lies at the zone-boundary point k = (0, 0, 0.5). Here k is in the reciprocal axes of the conventional cell.", "Calculated moments can open a gap as narrow as this crystal's in one that is really a metal, as r²SCAN's do in TaSe₂, though a real gap may also be wider."]}, "run_times": {"relaxation_and_ground_state": ["The learned potential PET-OMat, first guess at the structure, which DFT may not use (18 atoms): 12 s on 4 vCPUs (AMD EPYC).", "r²SCAN single point, 51 runs: from 10 s (18 atoms, 60 k-points, light settings) to 2.9 min (72 atoms, 16 k-points, spin-polarised, light settings) on 16 vCPUs, summing to 47 min.", "r²SCAN relaxation, 7 runs (spin-polarised): from 1.7 min (18 atoms, 60 k-points, 9 steps) to 7.6 min (36 atoms, 32 k-points, 11 steps) on 16 vCPUs (Intel Xeon), summing to 26 min.", "r²SCAN single point with band energies, 3 runs (18 atoms, 96 k-points, spin-polarised): from 58 s (bands at 15 k-points) to 2.5 min (bands at 197 k-points) on 16 vCPUs (Intel Xeon), summing to 5.5 min.", "Together these used 21 vCPU-hours."]}}